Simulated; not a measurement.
{"formula": "V5Cr5P6", "space_group": "Amm2", "property": "a calculation that gave no result", "of": {"calculation": "magnetocrystalline anisotropy", "settings": {"functional": "r2SCAN", "self-consistent": false}}, "method": {"name": "magnetocrystalline anisotropy, for the crystal as relaxed in r²SCAN", "program": "dft"}, "notes": ["The remaining notes are on the crystal's structure and ground state.", "r²SCAN puts the magnetic metals Cr, Fe and Co too low in energy beside many of their compounds, so one that has been made can seem unstable, most of all where that element is among its competing phases.", "r²SCAN can give a metal moments that are too large, or that the real one lacks, and can choose the wrong order."], "caution": "The crystal's structure or ground state is in some doubt; see the notes after the results.", "structure": {"cell": {"a": 4.796, "b": 11.786, "c": 6.801}, "sites": [["V", "2a", 0, 0, 0], ["V", "4d", 0, 0.127, 0.3831], ["V", "4e", 0.5, 0.1266, 0.1309], ["Cr", "2b", 0.5, 0, 0.511], ["Cr", "8f", 0.2509, 0.1662, 0.7546], ["P", "2a", 0, 0, 0.6445], ["P", "2b", 0.5, 0, 0.8678], ["P", "4d", 0, 0.1947, 0.0605], ["P", "4e", 0.5, 0.1947, 0.4512]], "relaxed_in": "r²SCAN", "starting_structure": "a calculated one from the Alexandria database"}, "ground_state": {"method": "r²SCAN", "program": "dft", "energy_above_hull_meV_per_atom": 94, "magnetic_order": "ferromagnetic", "kind_of_order_is_decided_in_this_method": false}, "notes_on_the_results": {"notes": ["The anisotropy is not settled, since the spins' response to spin–orbit coupling comes out unstable. An unstable response may be the method's fault, or the calculated collinear order may be no minimum.", "The remaining notes are on the crystal's structure and ground state.", "The magnetic order is undecided, since the lowest states are too close to rank with confidence."]}, "run_times": {"this_calculation": ["r²SCAN single point with force-theorem magnetic anisotropy, stopped by an error, 3 runs (16 atoms, 256 k-points, spin-polarised): 81 s to 4.6 min each on 16 vCPUs, summing to 9.3 min."]}}